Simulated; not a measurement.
{"formula": "C13H9CoNO5", "space_group": "C2/c", "property": "refractive index and optical absorption", "method": {"name": "r²SCAN+rVV10 by independent particles, moved to HSE06's gap, without excitons, local fields, phonons or spin–orbit coupling", "program": "dft", "known_error": "We have no test on magnets, and in our tests on 54 other crystals with direct gaps over 1.2 eV, it missed the refractive index measured below the gap by 3% on average."}, "notes": ["The onsets share the error of HSE06's gap. In our tests on 44 magnetic insulators of 3d metals, HSE06 missed the measured gap, mostly an edge of absorption, by 0.7 eV on average, and was usually too wide.", "Coordinates of k are in the reciprocal axes of the conventional cell.", "The remaining notes are on the crystal's structure and ground state.", "Without a U, the gap in r²SCAN+rVV10 of a compound with moments on an open d shell can be several times too narrow.", "r²SCAN+rVV10 can choose the wrong magnetic order, or give one to a crystal that really has none."], "caution": "Some of these results are doubtful; see the notes after them.", "values": {"refractive_index_at_long_wavelengths": 1.74, "electronic_permittivity": 3.01, "refractive_index_at_589_nm": 1.78, "refractive_index_at_589_nm_by_polarisation": {"along c": 1.73, "along b": 1.76, "perpendicular to the bc plane": 1.86}, "birefringence_at_long_wavelengths": 0.115, "birefringence_at_589_nm": 0.134, "abbe_number": 19, "onset_of_direct_absorption_at_1_per_μm_eV": 3.34, "onset_above_band_gap_eV": 0.3, "onset_of_direct_absorption_at_10_per_μm_eV": 3.9, "direct_absorption_at_589_nm_per_μm": 0, "efficiency_of_an_ideal_solar_cell_0.5_μm_thick_by_direct_absorption_percent": 2.2}, "structure": {"cell": {"a": 19.941, "b": 9.177, "c": 6.992, "beta": 106.45}, "sites": [["N", "4e", 0, 0.2593, 0.25], ["H", "4e", 0, 0.6755, 0.25], ["H", "8f", 0.1125, 0.464, 0.8439], ["H", "8f", 0.1068, 0.2604, 0.3365], ["H", "8f", 0.1851, 0.1355, 0.2142], ["H", "8f", 0.1929, 0.2741, 0.638], ["Co", "4a", 0, 0, 0], ["C", "4e", 0, 0.5576, 0.25], ["C", "8f", 0.0617, 0.3304, 0.3003], ["C", "8f", 0.0625, 0.4805, 0.302], ["C", "8f", 0.1073, 0.1513, 0.8332], ["C", "8f", 0.1814, 0.2014, 0.918], ["C", "8f", 0.2137, 0.1875, 0.1224], ["C", "8f", 0.2183, 0.2637, 0.7963], ["O", "4e", 0, 0.1143, 0.25], ["O", "8f", 0.071, 0.143, 0.954], ["O", "8f", 0.0865, 0.1249, 0.6488]], "relaxed_in": "r²SCAN+rVV10", "starting_structure": "a measured one from the Crystallography Open Database"}, "ground_state": {"method": "r²SCAN+rVV10", "program": "dft", "energy_above_hull_meV_per_atom": 252, "magnetic_order": "ferromagnetic", "kind_of_order_is_decided_in_this_method": false}, "notes_on_the_results": {"notes": ["Every transition is moved up by 1.81 eV, which makes the least direct gap 3.05 eV, as in HSE06. That is also its band gap.", "The transition across r²SCAN+rVV10's least direct gap, at the zone-boundary point k = (1, 0, 0), is forbidden or nearly so: its Kane energy 2|p|²/m is under 0.01 eV. The first transition at that point whose mean Kane energy is 1 eV or more lies 2.84 eV higher.", "Some polarisation reaches 1 per μm at 3.32 eV, and at 3.45 eV all of them do, a spread of 0.14 eV. The first polarisation lies at 33° from a and the last at 32° from c, 73° apart.", "Up to 10 eV, the mean ε₂, smoothed, has peaks of 1.2 at 4.0 eV, 4.1 at 6.3 eV and 4.7 at 7.3 eV.", "Sunlight (AM1.5G) offers 1.6 mA/cm² above the band gap of 3.05 eV, of which a film 500 nm thick on a mirror, with no reflection at its front, absorbs 0.9. With only the radiative loss of a perfect absorber with that gap, a film's efficiency would be 2.2%. That is as uncertain as the absorption near the edge.", "The shift exceeds the gap that it corrects, so the strength of the absorption near the edge is uncertain. Where that absorption is strong, the index is uncertain too, even at long wavelengths. In a magnet one shift for all transitions is crude, and those within an ion's own shell, which colour many such crystals, are missing.", "The remaining notes are on the crystal's structure and ground state.", "The crystal's relaxation moved far from the starting structure.", "The magnetic order is undecided, since the lowest states are too close to rank with confidence."]}, "run_times": {"this_property": ["HSE06 single point with band energies (58 atoms, 15 k-points, bands at 5 k-points, spin-polarised): 3.4 min on 16 vCPUs (AMD EPYC).", "r²SCAN+rVV10 single point with independent-particle optics, 2 runs (58 atoms, 72 k-points, spin-polarised): 3.0 min (1 k-point for the optics, 80 empty bands) and 38 min (155 empty bands) on 16 vCPUs (AMD EPYC).", "Together these used 12 vCPU-hours."]}}